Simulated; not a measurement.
{"formula": "Zr2Ni4GaAl", "space_group": "P-3m1", "property": "optical response and colour of a metal", "method": {"name": "r²SCAN", "program": "dft", "known_error": "In our tests on 21 metals, its reflectance near 633 nm missed the measured one by 4 percentage points in the median, but by 19 to 28 in copper, TiN and AuAl₂, and in an earlier test by 38 in VN."}, "notes": ["The spectrum is that of independent particles, without local fields or spin–orbit coupling. The free electrons' damping isn't calculated, but taken as 0.1 eV. The transitions between bands are smeared by 0.1 eV, and their lifetimes, which would smooth peaks and dips, are left out.", "A reflectance is a flat surface's at normal incidence, and the colour is that of its mirror reflection in daylight. They and ε are means over polarisations. The film is free-standing and has that mean ε, and the sunlight is AM1.5G. The sphere is far smaller than the wavelength, and a value for a range is a mean over photon energy. The dip is the lowest clear local minimum from 390 to 750 nm, and its place is only rough.", "The lowest plasmon is taken as the first energy at which ε₁ rises through zero with an ε₂ under 2, or under 5 if that zero is sharp. The strongest peak of energy loss can lie far higher. Over 8 eV ε₁ often grazes zero, so the plasmon can be many eV wide, and another zero could have counted. Its energy hasn't been tested against measurement."], "values": {"unscreened_plasma_energy_of_free_electrons_eV": 4.44, "least_unscreened_plasma_energy_over_polarisations_eV": 3.7, "polarisation_of_plasmon_and_onset": "across c", "lowest_plasmon_eV": 15.11, "interband_onset_eV": null, "reflectance_percent": {"450 nm": 50, "550 nm": 45, "633 nm": 42, "650 nm": 41}, "permittivity_at_633_nm": {"ε1": 7.3, "ε2": 13}, "dip_in_reflectance": {"wavelength_nm": 660, "reflectance_percent": 41}, "interband_ε2": {"0.5 eV": 23, "0.75 eV": 35, "1 eV": 22, "1.25 eV": 17, "1.5 eV": 16, "2 eV": 14, "3 eV": 15, "5 eV": 10}, "colour_CIELAB": {"L*": 73, "a*": -2, "b*": -4, "C*": 5}, "sunlight_absorbed_by_an_opaque_piece_percent": 48, "daylight_through_a_10_nm_film_percent": 27, "width_of_hyperbolic_range_eV": 0.0, "absorption_of_a_small_sphere_in_water_um2_per_um3": {"400 to 700 nm": 12, "700 to 1350 nm": 7.4}, "mean_interband_ε2_from_800_to_2500_nm": 23}, "structure": {"cell": {"a": 4.067, "c": 8.053}, "sites": [["Zr", "2d", "1/3", "2/3", 0.2495], ["Ni", "2d", "1/3", "2/3", 0.583], ["Ni", "2d", "1/3", "2/3", 0.9156], ["Ga", "1a", 0, 0, 0], ["Al", "1b", 0, 0, 0.5]], "relaxed_in": "r²SCAN", "starting_structure": "a calculated one from the Open Quantum Materials Database"}, "ground_state": {"method": "r²SCAN", "program": "dft", "energy_above_hull_meV_per_atom": 0, "magnetic_order": "none"}, "notes_on_the_results": {"notes": ["The free electrons' plasma energy is 4.44 eV (4.8 across c and 3.7 along c). The plasmon is given for light polarised across c, where the crystal conducts best. That polarisation's ε₁ first rises through zero at 1.50 eV, but with an ε₂ of 13 that is too damped to count as a plasmon. The lowest zero that is sharp, or has little loss, is the plasmon at 15.11 eV.", "Up to 8 eV, the mean ε₂ of the transitions between bands has local peaks of 35 at 0.8 eV and 20 at 2.6 eV. For light polarised across c, the ε₂ of the transitions between bands is already over 1 at 0.3 eV, the lowest energy that is looked at, so no onset is given. A clear window, in which it stays under 1 just above the plasmon, is looked for only where the plasmon lies under 5 eV.", "At 633 nm, depending on the polarisation, it reflects 42% across c and 40% along c, a contrast of 2 points.", "The absorption of a small sphere of it in water has no strong, clear peak between 0.5 and 5 eV, but rises to 50 μm² per μm³ by 5 eV. The sphere's plasmon needs ε₁ near −3.5 and a small ε₂.", "From 0.64 eV to 1.50 eV, ε₁ is negative for one polarisation and positive for another, and that is the widest of several such stretches. But to count as hyperbolic it has to be larger in size than ε₂ in both, and no such range is 0.05 eV wide. Within that stretch it comes nearest at 1.16 eV, where ε is −11 + 18i across c and 12 + 23i along c."]}, "run_times": {"this_property": ["r²SCAN single point with independent-particle optics (8 atoms, 576 k-points, 123 bands, k·p interpolation between the k-points): 87 s on 4 vCPUs (AMD EPYC)."]}}